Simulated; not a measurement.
{"formula": "Sr2TaN3", "space_group": "Cmc2_1", "property": "point defect", "of": {"defect": "Ta on Sr's site"}, "method": {"name": "r²SCAN supercell at one k-point, searched from several starting structures in PBEsol, corrected for its size, and set against HSE06's band edges", "program": "VASP 6.6.1, with our DFT code for the band edges and the permittivity, and pydefect 0.10.1 for the correction"}, "notes": ["Charges from +3 to −3 were calculated, in a supercell of 72 atoms whose images lie 11.2 Å apart. There, at one mean-value k-point, away from Γ, VASP relaxed 29 defect structures with PBEsol, and then, with r²SCAN, the best at each charge that the defect held. A relaxation stops, often at its first step in the second functional, once it is predicted to gain under 4 meV more in the first or 8 meV in the second, and that gain is counted. One that runs out of steps may have up to 50 meV left. The size correction (after Kumagai and Oba) uses a static permittivity of 9.3 to 12.9 by axis.", "Where Ta has a partly filled d or f shell, its levels are less sure, since r²SCAN misplaces such a shell.", "Only the nearest neighbours are listed, so longer bonds may be left out.", "The remaining notes are on the crystal's structure and ground state.", "The gap in r²SCAN is typically 20 to 30% too narrow, by our tests."], "caution": "Some of these results are doubtful; see the notes after them.", "values": {"stable_charges": null, "transition_levels": null, "formation_energy_with_fermi_level_at_valence_band_top_eV": null, "formation_energy_with_fermi_level_in_mid_gap_eV": null}, "structure": {"cell": {"a": 11.783, "b": 6.869, "c": 5.579}, "sites": [["Sr", "8b", 0.1612, 0.1703, 0], ["Ta", "4a", 0, 0.345, 0.4732], ["N", "4a", 0, 0.3933, 0.1271], ["N", "8b", 0.1366, 0.198, 0.5318]], "relaxed_in": "r²SCAN", "starting_structure": "a guess, made by putting other elements into another crystal's structure, and relaxing or resizing it with learned potentials"}, "ground_state": {"method": "r²SCAN", "program": "our DFT code", "energy_above_hull_meV_per_atom": 0, "magnetic_order": "none"}, "notes_on_the_results": {"notes": ["The band edges are HSE06's, by our DFT code, 3.3 eV apart. Aligned by the mean electrostatic potential, HSE06's valence-band top lies 0.49 eV below r²SCAN's, and its conduction-band bottom 0.10 eV above r²SCAN's, whose gap is 2.69 eV with the supercell's settings. These values leave out spin–orbit coupling, which hardly changes the ground state's gap. Unless it is said below, a deep level stays put while those edges move, so its depth changes by that edge's shift.", "The defect's levels aren't settled, since at a charge of −1 and −2 the whole cell rearranged. Started from the same rearrangement, the perfect supercell gains nothing that matters in PBEsol, so the rearrangement is the defect's own, and reaches too far for this cell.", "The study goes on without counting those runs of the defect, so none of the numbers below is settled. That leaves no calculated state at a charge of −1 and −2, though one there may be stable. It may lie far lower, so any formation energy below may be far too high, and any charge beyond those that were calculated is a guess. As the Fermi level rises through the gap, the defect's charge goes from +3 to +2, then +1, then 0. (+3/+2) lies 2.09 eV above the valence-band top and 1.20 eV below the conduction-band bottom. (+2/+1) lies 2.20 eV above the valence-band top and 1.08 eV below the conduction-band bottom. (+1/0) lies 3.14 eV above the valence-band top and 0.14 eV below the conduction-band bottom. At a charge of 0 the electron has a wide orbital made of the band's own states, so that electron's energy is counted from the conduction-band bottom, and moves with it from r²SCAN to HSE06.", "At a charge of +3, it has 4 N at 1.95 to 2.06 Å, where Sr had 5 N at 2.54 to 2.99 Å (of which 1 N is now 3.25 Å away). At a charge of +2, with one unpaired electron and 55% of the atoms' spin on two Ta, it has 4 N at 1.94 to 2.01 Å, where Sr had 5 N at 2.54 to 2.99 Å (of which 1 N is now 3.20 Å away), and lies 0.3 Å off the site. At a charge of +1, it has 5 N at 1.99 to 2.16 Å, where Sr had 5 N at 2.54 to 2.99 Å, and 5 N atoms have moved 0.6 to 0.7 Å off their sites. At a charge of 0, with one unpaired electron and 53% of the atoms' spin on two Ta and one Sr, it has 5 N at 2.01 to 2.19 Å, where Sr had 5 N at 2.54 to 2.99 Å, and 5 N atoms have moved 0.6 to 0.7 Å off their sites.", "Formation energy, not settled: 0.68 eV with the Fermi level in mid-gap (−4.25 eV at the valence-band top and 3.18 eV at the conduction-band bottom), under the conditions of growth that favour the defect most, with chemical potentials, counted from the elements at 0 K, of −0.39 eV for Ta and −0.38 eV for Sr, in equilibrium with solid TaN from the Materials Project. Under the conditions that favour it least, it costs 2.78 eV more. Where the energy is below zero, the defect would form until it had moved the Fermi level.", "At a charge of +2 the defect can capture a hole from the valence-band top, which frees 2.09 eV. Its luminescence isn't settled, since its levels aren't, so these numbers are only for information. The atoms then move, by 3.9 amu^½ Å in mass-weighted distance, and give 0.81 eV to phonons, so the emission peaks at 1.28 eV. Of that relaxation, 0.13 eV is the correction for the cell's size, mostly for the ions' polarisation beyond it. The motion and its forces are only those within the cell. By the forces that set off that motion, the phonons' mean energy is 56 meV, and so the Huang–Rhys factor is 14. That makes the band 0.50 eV wide at half its height in the cold, and 0.56 eV at 300 K. The two states' parabolas cross 0.51 eV up, which is the classical barrier to capture without light. Any error in HSE06's gap passes into these energies.", "These further numbers aren't settled. States at a charge of −1 and −2 aren't counted, since the whole cell rearranged. If they are counted, then by r²SCAN's own states, at +3, +2, +1, 0, −1, −2 and −3, (+1/−1) lies 0.24 eV below the conduction-band bottom, and the uncounted state at a charge of −2 misses being stable by 0.27 eV."], "on_the_method": {"known_error": "This sort of defect wasn't checked systematically, but donors' levels deeper than 0.1 eV were 0.4 eV from measured ones on average, and anion vacancies' 0.6 eV; formation energies were 0.5 eV off for Schottky and Frenkel pairs, nearly all in halides, and a like calculation of neutral oxygen vacancies was 0.8 eV off."}}, "run_times": {"this_property": ["Our DFT code, r²SCAN single point (12 atoms, 48 k-points): 14 s on 4 vCPUs (Intel Xeon).", "Our DFT code, HSE06 single point (12 atoms, 48 k-points): 53 s on 16 vCPUs (Intel Xeon).", "Our DFT code, r²SCAN single point with band energies (12 atoms, 90 k-points, bands at 4 k-points): 20 s on 4 vCPUs (Intel Xeon).", "Our DFT code, r²SCAN DFPT Γ-point phonons, permittivity and Born charges with their ground state (12 atoms, 72 k-points, further k-points of its own for the field's response): 28 s on 16 vCPUs (AMD EPYC).", "pydefect, finite-size charge corrections, 36 runs: 1 to 3 s each on 4 vCPUs (AMD EPYC), summing to 88 s.", "Its runs, timed or not, include those on the perfect crystal, and any on an element, but not those behind its hull of competing phases."]}}